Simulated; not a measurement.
{"material": "amorphous SiO₂/largely crystalline HfO₂ with an oxide layer of 50% Ca and 50% Zr", "family": "dipole layers between amorphous silica and largely crystalline hafnia", "design": {"dopant": "Zr", "codopant": "Ca", "share": 50}, "added_cations_1e14_per_cm2": {"Ca": 3.63, "Zr": 3.63}, "method": "Learned potentials made this structure. NEP89 quenched the two films, and PET-MAD relaxed them, and then, with every mass set to 25 u, melted the middle of the stack at 5000 K, held it at 3200 K for 4.5 ps, cooled it to 1400 K in 9 ps and then to 100 K, and relaxed it. r²SCAN at 500 eV (PAW, Γ point, dipole correction) then relaxed it for up to 12 steps, towards 0.12 eV/Å. Atoms tagged 0 stayed where the potentials put them, and those tagged 2 moved as one body. The undoped stacks' and crystalline oxides' values were calculated beforehand in the DFT code, with the same PAW files. A threshold shift is the vacuum step of a blank, which is the same stack with a layer of HfO₂, less this stack's.", "check_against_measurements": "This method missed its check: for six elements, differences between mean shifts were 0.32 V off, where 0.25 was allowed and predicting no change gives 0.44. That supports a large change's direction, and not its size. The other quantities are unchecked. No measured shift was compared for Ca. No measured shift was compared for Zr.", "limits": "There is no silicon channel, gate metal or fixed charge, and the layer was put at the interface by hand. The potentials have no explicit long-range electrostatics. PET-MAD's energies favour large dipoles more than r²SCAN's do, so it probably exaggerates differences between layers. The slab's free faces can set its gap. The melt's height is fixed by an assumed volume for each oxide, which the added thickness mostly repeats.", "note": "This is one small glass. Its step scatters from glass to glass by 0.6 to 1.2 V, depending on the layer, so only the mean of many is a prediction. A state's shares are as the DFT code divides it among the atoms, and another division would give other shares.", "zero_of_the_shifts": "The blank only adds HfO₂ to HfO₂, which should shift nothing, yet its vacuum step lies 0.26 ± 0.05 V from that of the stack with no layer, for an unknown cause. So the zero of these shifts is unsure by about that much, and those from the blank were mostly more negative than the measured ones.", "threshold_shift_of_all_cells_V": {"mean": -0.482, "standard_error": 0.075, "cells": 127, "mean_from_the_stack_with_no_layer": -0.213}, "r2SCAN": {"vacuum_step_hafnia_less_silica_eV": 0.781, "slab_gap_eV": 2.942, "highest_filled_state_shares": {"O": 0.95, "Si": 0.0, "Hf": 0.04, "Ca": 0.0, "Zr": 0.0}, "lowest_empty_state_shares": {"O": 0.61, "Si": 0.37, "Hf": 0.0, "Ca": 0.01, "Zr": 0.0}, "threshold_shift_V": -2.352, "largest_force_left_eV_per_angstrom": 0.094, "dopants": {"Ca": {"effective_coordination_number": 4.21, "oxygen_bond_angstrom": 2.303, "share_of_its_oxygens_on_Si": 0.5, "share_of_its_oxygens_on_Hf": 0.5}, "Zr": {"effective_coordination_number": 5.41, "oxygen_bond_angstrom": 2.085, "share_of_its_oxygens_on_Si": 0.35, "share_of_its_oxygens_on_Hf": 0.65}}, "Si_O_Si_bridges": 41, "oxygens_on_one_Si": 13, "O_O_bonds": 0}, "structure_from_the_learned_potentials": {"cell_angstrom": [10.5, 10.5, 29.0], "elements": "O Si Si O O Si Si O O Si O O O O O O Si Si O O O O O Si O O O O O Si O O Si Si Si O O O O O Si O Si O O Si O Si O O O O O O Si Si Si O Si O Si O O O O O Si Si Si O O O O O O O Hf O O Hf Hf O Hf O Hf O O Hf O O O Hf O O Hf O Hf O O Hf O O O O Hf O O O Hf Hf O O O Hf O Hf O Hf O O O Hf O Hf O Hf O O O Hf O O Hf O O Hf O Hf O O O Hf O O O O O O O Ca Zr Ca Zr O O O O Ca Zr O O Ca O Zr", "tags": "01110110100100100000110011110000010110001101001101000110001101001101100012212112121121211212222111121122221221122221211121122112121112212211212211111111111111111111", "positions_angstrom": [[3.617, 1.126, 7.422], [1.247, 10.44, 13.175], [9.78, 4.552, 11.376], [9.825, 3.556, 10.007], [2.63, 7.328, 5.596], [6.713, 5.363, 11.918], [3.094, 1.533, 11.498], [6.095, 4.151, 5.833], [6.797, 6.144, 13.335], [1.507, 3.139, 6.218], [9.418, 0.23, 6.05], [1.456, 7.87, 9.851], [2.141, 4.634, 5.979], [0.182, 6.115, 6.042], [6.295, 2.726, 10.086], [10.441, 2.784, 5.886], [6.279, 2.517, 6.023], [1.749, 6.162, 6.372], [7.219, 9.412, 6.901], [8.988, 1.961, 7.972], [4.735, 1.472, 11.738], [3.89, 4.578, 17.816], [2.459, 2.173, 5.322], [8.832, 9.543, 7.002], [5.722, 4.077, 12.155], [4.578, 8.209, 11.285], [9.607, 8.367, 10.488], [5.636, 4.366, 15.173], [9.32, 8.074, 6.606], [2.61, 7.685, 8.691], [4.846, 8.746, 6.362], [6.202, 2.205, 7.622], [6.778, 5.261, 6.823], [9.177, 9.896, 10.128], [9.443, 6.507, 6.978], [10.086, 0.889, 10.233], [10.467, 3.861, 12.625], [1.699, 2.822, 7.813], [9.465, 6.393, 8.609], [7.808, 2.2, 5.571], [0.69, 8.791, 15.357], [6.121, 6.241, 10.672], [3.26, 8.761, 6.139], [0.056, 5.909, 10.92], [5.09, 1.649, 5.306], [9.194, 1.832, 6.348], [2.819, 1.597, 9.891], [6.149, 5.869, 14.862], [9.324, 9.931, 8.501], [8.2, 4.857, 11.531], [3.969, 6.852, 9.005], [2.619, 8.9, 7.617], [6.53, 4.688, 8.323], [0.06, 7.293, 15.418], [6.004, 2.553, 11.681], [3.077, 2.262, 8.449], [6.088, 8.315, 7.269], [6.265, 6.781, 6.778], [10.432, 7.124, 9.849], [2.477, 0.146, 12.108], [3.602, 1.123, 5.792], [2.534, 2.781, 12.266], [8.343, 5.433, 6.478], [1.749, 6.509, 7.979], [9.873, 9.769, 15.131], [9.354, 5.068, 17.591], [5.746, 3.326, 8.7], [9.691, 2.138, 9.379], [5.174, 7.413, 10.024], [5.972, 8.356, 8.901], [3.092, 10.142, 5.289], [4.138, 3.494, 8.55], [7.309, 9.629, 13.773], [0.209, 7.991, 21.688], [0.258, 9.742, 23.642], [9.321, 2.825, 19.497], [1.624, 9.74, 22.168], [4.082, 9.726, 19.816], [3.544, 0.919, 18.012], [6.872, 2.734, 22.186], [10.322, 8.024, 19.578], [5.461, 0.989, 21.698], [3.732, 4.806, 15.727], [4.061, 2.795, 19.603], [9.464, 4.485, 23.278], [10.281, 10.379, 12.53], [8.316, 9.738, 23.708], [10.39, 4.533, 19.589], [1.222, 1.186, 14.252], [7.984, 4.484, 21.899], [6.637, 4.624, 18.07], [6.872, 6.235, 22.186], [3.059, 9.739, 23.702], [8.318, 6.238, 23.708], [1.623, 2.74, 22.165], [6.592, 9.709, 20.119], [5.189, 7.993, 19.602], [7.258, 6.382, 15.921], [6.53, 8.108, 18.076], [6.876, 9.736, 22.181], [9.292, 9.828, 19.874], [1.336, 9.899, 19.875], [5.502, 2.734, 23.658], [5.457, 4.483, 21.7], [1.622, 6.241, 22.167], [2.738, 7.991, 21.884], [1.279, 4.523, 18.075], [7.987, 7.986, 21.894], [9.462, 7.987, 23.278], [5.329, 4.445, 19.564], [6.624, 6.299, 20.024], [5.458, 7.98, 21.699], [8.317, 2.734, 23.711], [9.465, 0.987, 23.277], [5.503, 6.232, 23.658], [2.601, 9.608, 18.303], [0.207, 4.489, 21.686], [5.147, 1.009, 19.549], [1.261, 7.852, 18.252], [0.162, 3.579, 15.463], [0.26, 2.74, 23.643], [2.644, 2.771, 18.136], [6.517, 2.712, 20.044], [4.206, 4.488, 23.28], [5.502, 9.736, 23.649], [2.63, 6.288, 18.482], [1.331, 6.15, 20.091], [2.741, 0.988, 21.882], [2.47, 5.063, 14.017], [4.206, 7.987, 23.28], [4.129, 6.187, 19.841], [8.809, 1.627, 15.036], [10.424, 1.132, 19.525], [2.737, 4.492, 21.884], [0.258, 6.238, 23.644], [7.789, 9.76, 18.497], [0.212, 0.994, 21.686], [4.207, 0.987, 23.278], [0.994, 1.565, 17.784], [1.382, 2.732, 19.993], [7.989, 0.986, 21.891], [1.501, 3.335, 13.912], [3.06, 2.739, 23.694], [3.06, 6.241, 23.699], [6.459, 0.766, 18.046], [9.258, 6.279, 19.765], [8.997, 8.134, 17.872], [9.166, 0.695, 17.694], [7.86, 10.231, 10.921], [8.253, 8.198, 15.275], [0.369, 5.344, 16.327], [7.712, 2.669, 17.889], [7.731, 6.33, 18.221], [1.6, 8.971, 13.931], [2.295, 6.128, 16.419], [7.152, 1.811, 12.485], [1.468, 9.701, 16.45], [3.177, 7.141, 13.312], [10.433, 1.104, 16.08], [2.74, 3.09, 15.873], [4.703, 6.657, 14.831], [5.97, 9.87, 11.967], [3.771, 7.973, 18.049], [8.529, 0.57, 13.398]]}, "structure_after_r2SCAN": {"cell_angstrom": [10.5, 10.5, 29.0], "elements": "O Si Si O O Si Si O O Si O O O O O O Si Si O O O O O Si O O O O O Si O O Si Si Si O O O O O Si O Si O O Si O Si O O O O O O Si Si Si O Si O Si O O O O O Si Si Si O O O O O O O Hf O O Hf Hf O Hf O Hf O O Hf O O O Hf O O Hf O Hf O O Hf O O O O Hf O O O Hf Hf O O O Hf O Hf O Hf O O O Hf O Hf O Hf O O O Hf O O Hf O O Hf O Hf O O O Hf O O O O O O O Ca Zr Ca Zr O O O O Ca Zr O O Ca O Zr", "tags": "01110110100100100000110011110000010110001101001101000110001101001101100012212112121121211212222111121122221221122221211121122112121112212211212211111111111111111111", "positions_angstrom": [[3.617, 1.126, 7.422], [1.133, 10.669, 13.088], [9.693, 4.608, 11.33], [9.728, 3.594, 9.977], [2.63, 7.328, 5.596], [6.653, 5.462, 11.899], [3.063, 1.678, 11.502], [6.095, 4.151, 5.833], [6.703, 6.315, 13.259], [1.507, 3.139, 6.218], [9.418, 0.23, 6.05], [1.452, 7.884, 9.84], [2.141, 4.634, 5.979], [0.182, 6.115, 6.042], [6.262, 2.757, 10.084], [10.441, 2.784, 5.886], [6.279, 2.517, 6.023], [1.749, 6.162, 6.372], [7.219, 9.412, 6.901], [8.988, 1.961, 7.972], [4.692, 1.594, 11.762], [3.562, 5.083, 17.653], [2.459, 2.173, 5.322], [8.832, 9.543, 7.002], [5.644, 4.196, 12.118], [4.512, 8.319, 11.207], [9.614, 8.414, 10.488], [5.437, 4.725, 15.141], [9.32, 8.074, 6.606], [2.61, 7.685, 8.691], [4.846, 8.746, 6.362], [6.202, 2.205, 7.622], [6.778, 5.261, 6.823], [9.288, 9.982, 10.147], [9.443, 6.507, 6.978], [10.29, 0.919, 10.09], [10.364, 3.892, 12.551], [1.699, 2.822, 7.813], [9.465, 6.393, 8.609], [7.808, 2.2, 5.571], [0.43, 9.156, 15.269], [6.089, 6.312, 10.633], [3.26, 8.761, 6.139], [0.023, 5.943, 10.906], [5.09, 1.649, 5.306], [9.194, 1.832, 6.348], [2.826, 1.62, 9.888], [5.979, 6.195, 14.754], [9.324, 9.931, 8.501], [8.131, 4.961, 11.494], [3.969, 6.852, 9.005], [2.619, 8.9, 7.617], [6.53, 4.688, 8.323], [-0.269, 7.697, 15.329], [5.945, 2.676, 11.675], [3.077, 2.262, 8.449], [6.088, 8.315, 7.269], [6.265, 6.781, 6.778], [10.413, 7.157, 9.85], [2.435, 0.301, 12.106], [3.602, 1.123, 5.792], [2.505, 2.971, 12.188], [8.343, 5.433, 6.478], [1.749, 6.509, 7.979], [9.644, 10.144, 14.925], [9.033, 5.536, 17.394], [5.746, 3.326, 8.7], [9.713, 2.17, 9.361], [5.14, 7.458, 10.014], [5.972, 8.356, 8.901], [3.092, 10.142, 5.289], [4.138, 3.494, 8.55], [7.156, 9.865, 13.637], [-0.179, 8.568, 21.48], [-0.131, 10.32, 23.435], [8.977, 3.365, 19.266], [1.235, 10.318, 21.96], [3.721, 10.276, 19.632], [3.268, 1.477, 17.838], [6.484, 3.311, 21.978], [9.984, 8.575, 19.371], [5.073, 1.566, 21.49], [3.504, 5.236, 15.576], [3.694, 3.342, 19.484], [9.076, 5.062, 23.07], [10.224, 10.497, 12.34], [7.928, 10.316, 23.5], [10.046, 5.072, 19.386], [1.041, 1.464, 14.085], [7.595, 5.061, 21.692], [6.295, 5.182, 17.904], [6.484, 6.812, 21.978], [2.671, 10.316, 23.494], [7.93, 6.815, 23.5], [1.235, 3.317, 21.957], [6.217, 10.282, 19.897], [4.836, 8.549, 19.385], [7.035, 6.796, 15.803], [6.205, 8.655, 17.853], [6.487, 10.313, 21.974], [8.921, 10.38, 19.681], [0.962, 10.435, 19.686], [5.114, 3.311, 23.45], [5.068, 5.061, 21.492], [1.234, 6.818, 21.96], [2.35, 8.568, 21.676], [0.964, 5.041, 17.873], [7.599, 8.563, 21.686], [9.074, 8.564, 23.07], [4.965, 5.002, 19.378], [6.251, 6.876, 19.821], [5.07, 8.557, 21.491], [7.929, 3.311, 23.503], [9.076, 1.565, 23.069], [5.115, 6.81, 23.451], [2.273, 10.19, 18.152], [-0.181, 5.067, 21.478], [4.825, 1.568, 19.353], [0.924, 8.404, 18.034], [-0.005, 3.922, 15.3], [-0.129, 3.317, 23.436], [2.318, 3.292, 18.027], [6.156, 3.277, 19.822], [3.817, 5.065, 23.072], [5.114, 10.314, 23.441], [2.284, 6.853, 18.25], [0.966, 6.712, 19.856], [2.352, 1.566, 21.674], [2.351, 5.376, 13.785], [3.817, 8.564, 23.072], [3.756, 6.758, 19.618], [8.637, 1.972, 14.789], [10.056, 1.668, 19.337], [2.348, 5.07, 21.676], [-0.13, 6.815, 23.436], [7.437, 10.319, 18.307], [-0.177, 1.571, 21.478], [3.819, 1.564, 23.07], [0.729, 2.008, 17.641], [1.014, 3.303, 19.792], [7.601, 1.564, 21.683], [1.45, 3.596, 13.832], [2.672, 3.317, 23.487], [2.672, 6.818, 23.491], [6.149, 1.335, 17.84], [8.903, 6.825, 19.552], [8.675, 8.69, 17.673], [8.862, 1.21, 17.478], [7.951, 10.432, 10.855], [7.971, 8.672, 15.344], [0.057, 5.723, 16.127], [7.374, 3.246, 17.646], [7.403, 6.855, 18.058], [1.436, 9.237, 13.911], [2.005, 6.569, 16.158], [7.143, 1.977, 12.397], [1.14, 10.204, 16.295], [2.99, 7.482, 13.16], [10.195, 1.516, 15.927], [2.555, 3.488, 15.687], [4.547, 7.001, 14.64], [5.968, 10.01, 11.793], [3.424, 8.545, 17.823], [8.485, 0.728, 13.276]]}, "run_times": ["melt and quench of 2 cells with the learned potential PET-MAD, 64 runs (164 atoms): 1,963 to 5,732 s each on 4 vCPUs (AMD EPYC, Intel Xeon).", "r²SCAN relaxation, 127 runs (164 atoms): 104 to 916 s each on 16 vCPUs (AMD EPYC, Intel Xeon).", "HSE06 single point, 4 runs (164 atoms): 477 to 692 s each on 16 vCPUs (AMD EPYC, Intel Xeon)."]}